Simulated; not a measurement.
{"fragment": "Al(C2H5)3", "formula": "AlC6H15", "covered_by": "CH3*, 10 in the cell, or 7.1 a nm²", "face": "Al₃Ti(110)", "about": "Part of a network of reactions for the thermal atomic layer deposition of Al3Ti on itself. The slab was cut from the crystal at rev-vdW-DF2's lattice (a = 3.833, c = 8.610 Å), and is 8.1 Å thick, with its lowest 57% of atoms held and Al outermost. In rev-vdW-DF2 it had the lowest surface energy of 23 endings of 9 low-index faces that aren't polar, each in its smallest cell, at chemical potentials midway between those of the film's equilibria with its two neighbouring solids. In rev-vdW-DF2's tests of this slab with Cl, CO and an adatom, a finer k-mesh than the energies' moved an energy of adsorption by up to 0.03 eV (1.9%), a wider cell (where the site was the same) by 0.007 eV (0.5%), and more held layers by 0.07 eV (4.5%), where the percentages are of those energies' mean size.", "method": "Plane-wave PAW DFT in our DFT code. rev-vdW-DF2 made the structures and vibrations, from starts that learned potentials proposed, and r²SCAN+rVV10, optB88-vdW and RPBE are single points on those structures. optB88-vdW is close kin to rev-vdW-DF2, so their agreement shows little. RPBE has no dispersion, so it binds large fragments too weakly, to the slab and to each other. A star marks what is adsorbed. Energies are electronic, with no zero-point energy unless they say so. PET-MAD ran with D3 dispersion. The slab is Al66Ti18, with its lowest 48 atoms held, in a cell of 1.40 nm² by 27.5 Å, with a dipole correction. Its k-mesh is 2×2 shifted for structures and 3×3 shifted for energies, which are extrapolated from a Gaussian smearing of 0.2 eV. Each energy had a search for lower electronic states. rev-vdW-DF2's also tested for a magnet, and the other methods have spin only where it found one. In a bond or a structure the slab's atoms are marked (s) and the layer's (l), and z is from the slab's highest atom under the layer alone. Atoms count as bonded within 1.22 times the sum of their covalent radii plus 0.1 Å, and hollows of different stacking aren't told apart. Wavenumbers are with the slab held still, so by the reduced mass the stretch of a bond to one of its atoms is too low, by up to about half where that atom is much the lighter. The layer is held still too, so the stretch of a heavy atom's bond to one of its light atoms can be several times too low. The layer's copies are spectators, and whatever the equation names is added to them. Every structure has that same count, which stay whole on the slab but are arranged anew, and its energy is taken against the layer alone, as its own search arranged it, which needn't be the lowest way. What is added can squeeze the spectators into the rest of a small cell, which can cost more than on a wide face at this coverage. Only a metal atom that is added, bare or in a complex, may bond to spectators, and not if one of its ligands is their like. Any other bond to one counts as another species, and so as another step. Whether such a layer would form, or last at a process's temperature, isn't tested here.", "the_layer_alone_in_rev-vdW-DF2": {"copies_by_their_bonds": {"C to 1 Al": 10}}, "known_errors": ["Against 9 binding energies of H, O and small molecules on Ru, Rh and Ir, derived from measurements, the mean absolute error was 0.33 eV (29% of the mean size) in rev-vdW-DF2, 0.49 (43%) in r²SCAN+rVV10, 0.33 (29%) in optB88-vdW and 0.29 (25%) in RPBE. In rev-vdW-DF2, all of them were too strong. RPBE's error is mostly that of NH₃ and two alkanes, which it binds too weakly or not at all. In rev-vdW-DF2, 7 differences between them of over 0.2 eV (0.61 on average) were 25% off, and 100% had the right sign. So rev-vdW-DF2 missed our pass mark (0.2 eV and 25%, with differences under 50% off and 85% right in sign). Trends between faces are barely tested. No measured case had a halogen, a precursor or a large ligand, or was on Mo or a compound.", "In all 26 whole reactions that were checked against tabulated enthalpies (of metal halides, carbonyls and RuO₄), all four methods put the way from the gaseous precursor to the film too far uphill, by a mean 1.6 to 1.9 eV a molecule (47% to 57% of the mean size). Their spread doesn't show this error, and how it's shared among the steps is unknown.", "That check is of clean faces. Among spectators only two values were checked, water's binding among O on Ru and CO's barrier to burning among O on Rh (with 0.44 of a layer, against the measured 0.5), and the mean absolute error was 0.18 eV (20% of the mean size) in rev-vdW-DF2, 0.33 (37%) in r²SCAN+rVV10, 0.18 (21%) in optB88-vdW and 0.27 (30%) in RPBE. These are too few for a pass.", "A lower arrangement may exist. A fragment that is no step's reactant has seldom had such a start.", "Of 161 random states and tops on covered faces, a search twice as long from another seed found one lower by over 0.1 eV for 29 (18%), by 1.12 eV at most, and only a higher one for 25. It found one for 1 of the 2 that had none.", "In 14 random cases with no spin in the narrower cells, VASP's r²SCAN+rVV10 gave the saddles' heights over their two ends within 0.008 eV of this program's on average (1.0% of their mean size), and 0.04 eV at worst."], "search": "The learned potential PET-MAD relaxed 56 starts, and then 72 changes to the lowest. The starts brought the free molecule down onto the layer or into a hole in it, or took its poses from the clean face, so a lower form may lie behind a barrier. Some were set aside, as one of the slab's atoms left its site (8 starts); it broke up (5 starts). Another learned potential relaxed the lowest again. DFT relaxed 6 of the proposed structures.", "reaction": "Al(C2H5)3(g) → Al(C2H5)3*", "its_energy_eV": {"covered": {"rev-vdW-DF2": -0.62, "r²SCAN+rVV10": -0.69, "optB88-vdW": -0.84, "RPBE": 0.33, "range": "1.17 eV, 189% of their mean size (0.22 eV without RPBE)", "signs": "differ, but only by RPBE's"}}, "entrance": {"about": "A rough estimate of what it costs to get through the layer. PET-MAD pressed the molecule through the layer onto the slab and lifted it off in several ways, and DFT relaxed only the highest point of the lowest one or two, with the height of its centre held and springs that keep its bonds from stretching far, which can raise it. A point whose layer then moved by over 0.8 Å is passed over, so the easiest way in may be lower. It lay 2.4 Å from the slab. That is no saddle, it includes any rearranging of the layer, and the factor has no entropy. In rev-vdW-DF2 it takes 1.5 eV/Å to hold it there, so it's on a steep slope, and the top lies elsewhere. The layer moved by up to 0.4 Å in that relaxation, so a point further in may lie higher.", "above_the_free_molecule_eV": {"r²SCAN+rVV10": 0.67, "optB88-vdW": 0.92, "RPBE": 3.34, "signs": "agree"}, "°C": [200, 300, 400], "log10_Boltzmann_factor": {"rev-vdW-DF2": [-9.7, -8.0, -6.8], "r²SCAN+rVV10": [-7.2, -5.9, -5.0], "optB88-vdW": [-9.8, -8.1, -6.9], "RPBE": [-35.6, -29.4, -25.0], "range": [28.4, 23.5, 20.0], "range_without_RPBE": [2.6, 2.2, 1.9]}}, "in_rev-vdW-DF2": {"bonded": "it lies clear of the slab", "bonds_to_the_slab_Å": "none, and the nearest contact is 4.09 Å", "own_bonds_Å": {"Al1–C2": 1.98, "C2–C5": 1.54, "Al1–C9": 1.98, "C9–C12": 1.54, "Al1–C16": 1.98, "C16–C19": 1.54}, "bader_charge_e": "not given, as its basins were doubtful", "work_function_eV": {"the_layer_alone": 4.74, "with_it": 4.91}, "wavenumbers_cm-1": "32 42 46 60 71 78 92 97 105 115 129 141 184 207 222 256 302 306 466 519 530 616 629 631 883 885 905 925 934 935 984 993 995 1173 1178 1179 1208 1208 1213 1361 1363 1364 1392 1393 1396 1441 1442 1443 1455 1455 1457 2887 2889 2890 2914 2915 2915 2919 2921 2927 2961 2964 2969 2980 2982 2985", "to_the_nearest_spectators_Å": ["H11–H(l) 2.22", "H7–H(l) 2.32", "H21–H(l) 2.37"], "structure_Å": "Al1 0.00 0.00 4.91; C2 -0.84 -1.79 5.00; H3 -1.71 -1.84 4.32; H4 -1.28 -1.89 6.01; C5 0.10 -2.98 4.74; H6 0.94 -2.99 5.44; H7 0.54 -2.94 3.73; H8 -0.41 -3.96 4.82; C9 1.95 0.15 5.25; H10 2.12 -0.33 6.24; H11 2.51 -0.48 4.55; C12 2.52 1.58 5.27; H13 2.03 2.20 6.04; H14 3.61 1.60 5.48; H15 2.38 2.09 4.31; C16 -1.14 1.61 5.03; H17 -0.69 2.45 4.47; H18 -1.12 1.94 6.09; C19 -2.60 1.41 4.59; H20 -3.21 2.32 4.70; H21 -2.66 1.11 3.53; H22 -3.09 0.61 5.17; H(l) 3.02 0.23 2.51; H(l) 1.84 -2.68 1.82; H(l) -4.76 0.65 2.53"}, "notes": ["On the clean face it relaxed to Al(C2H5)* + 2 C2H5*."], "doubts": ["Some of these results are doubtful; see the notes after them."], "notes_on_the_results": {"doubts": ["On PET-MAD 7 of 56 starts of Al(C2H5)3* broke up, so it may split where it reaches the slab, as most of those starts put it in a ready hole in the layer. Its state is only the lowest that stayed whole.", "The layer itself may not last. In rev-vdW-DF2 a structure of it in which one of the slab's atoms left its site lay 0.38 eV lower, and was set aside."]}, "run_times": ["a search for a fragment's layers with the learned potential PET-MAD (172 atoms): 10,396 s on 16 vCPUs (AMD EPYC).", "anneals by molecular dynamics, and relaxations with a learned potential, and not DFT (124 atoms): 43 s on one shared H100.", "relaxations with a learned potential, and not DFT, 2 runs (124 to 146 atoms): 2 to 3 s each on one shared H100.", "rev-vdW-DF2 relaxation of a slab in our DFT code, 11 runs (124 to 146 atoms): 133 to 394 s each on 16 vCPUs (AMD EPYC, Intel Xeon).", "rev-vdW-DF2 single point on a slab in our DFT code, with a search for lower electronic states, 5 runs (124 to 146 atoms): 44 to 366 s each on 16 vCPUs (AMD EPYC, Intel Xeon).", "a search for a fragment's poses with the learned potential PET-MAD (106 atoms): 2,169 s on 16 vCPUs (AMD EPYC).", "a search for a fragment's poses among spectators with the learned potential PET-MAD (146 atoms): 2,065 s on 16 vCPUs (Intel Xeon).", "r²SCAN+rVV10 single point on a slab in our DFT code, with a search for lower electronic states, 3 runs (124 to 146 atoms): 123 to 152 s each on 16 vCPUs (AMD EPYC).", "optB88-vdW single point on a slab in our DFT code, with a search for lower electronic states, 3 runs (124 to 146 atoms): 62 to 77 s each on 16 vCPUs (AMD EPYC, Intel Xeon).", "RPBE single point on a slab in our DFT code, with a search for lower electronic states, 3 runs (124 to 146 atoms): 42 to 133 s each on 16 vCPUs (AMD EPYC, Intel Xeon).", "rev-vdW-DF2 force constants of an adsorbate by finite differences in our DFT code, 4 runs (146 atoms): 506 to 955 s each on 16 vCPUs (AMD EPYC, Intel Xeon).", "rev-vdW-DF2 relaxation with a molecule's height held in our DFT code, with the learned potential PET-MAD choosing the steps, 2 runs (146 atoms): 107 to 225 s each on 16 vCPUs (Intel Xeon)."]}